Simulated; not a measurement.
{"fragment": "Zn(C2H5)2", "formula": "ZnC4H10", "covered_by": "hfac*, 2 in the cell, or 1.3 a nm²", "abbreviations": {"hfac": "hexafluoroacetylacetonate, C5HO2F6"}, "face": "Ru(0001)", "about": "Part of a network of reactions for the thermal atomic layer deposition of Ru on itself. The slab was cut from the crystal at rev-vdW-DF2's lattice (a = 2.711, c = 4.276 Å), and is 6.4 Å thick, with its lowest 50% of atoms held. In rev-vdW-DF2's tests of this slab with Cl, CO and an adatom, a finer k-mesh than the energies' moved an energy of adsorption by up to 0.01 eV (0.5%), a wider cell (where the site was the same) by 0.01 eV (0.6%), and more held layers by 0.07 eV (3.3%), where the percentages are of those energies' mean size.", "method": "Plane-wave PAW DFT in our DFT code. rev-vdW-DF2 made the structures and vibrations, from starts that learned potentials proposed, and r²SCAN+rVV10, optB88-vdW and RPBE are single points on those structures. optB88-vdW is close kin to rev-vdW-DF2, so their agreement shows little. RPBE has no dispersion, so it binds large fragments too weakly, to the slab and to each other. A star marks what is adsorbed. Energies are electronic, with no zero-point energy unless they say so. PET-MAD ran with D3 dispersion. The slab is Ru100, with its lowest 50 atoms held, in a cell of 1.59 nm² by 27.5 Å, with a dipole correction. Its k-mesh is 2×2 shifted for structures and 3×3 shifted for energies, which are extrapolated from a Gaussian smearing of 0.2 eV. Each energy had a search for lower electronic states. rev-vdW-DF2's also tested for a magnet, and the other methods have spin only where it found one. In a bond or a structure the slab's atoms are marked (s) and the layer's (l), and z is from the slab's highest atom under the layer alone. Atoms count as bonded within 1.22 times the sum of their covalent radii plus 0.1 Å, and hollows of different stacking aren't told apart. Wavenumbers are with the slab held still, so by the reduced mass the stretch of a bond to one of its atoms is too low, by up to about half where that atom is much the lighter. The layer is held still too, so the stretch of a heavy atom's bond to one of its light atoms can be several times too low. The layer's copies are spectators, and whatever the equation names is added to them. Every structure has that same count, which stay whole on the slab but are arranged anew, and its energy is taken against the layer alone, as its own search arranged it, which needn't be the lowest way. What is added can squeeze the spectators into the rest of a small cell, which can cost more than on a wide face at this coverage. Only a metal atom that is added, bare or in a complex, may bond to spectators, and not if one of its ligands is their like. Any other bond to one counts as another species, and so as another step. Whether such a layer would form, or last at a process's temperature, isn't tested here.", "the_layer_alone_in_rev-vdW-DF2": {"copies_by_their_bonds": {"C to 1 Ru (×2); C to 2 Ru; O to 2 Ru (×2)": 2}}, "known_errors": ["Against 9 binding energies of H, O and small molecules on Ru, Rh and Ir, derived from measurements, the mean absolute error was 0.33 eV (29% of the mean size) in rev-vdW-DF2, 0.49 (43%) in r²SCAN+rVV10, 0.33 (29%) in optB88-vdW and 0.29 (25%) in RPBE. In rev-vdW-DF2, all of them were too strong. RPBE's error is mostly that of NH₃ and two alkanes, which it binds too weakly or not at all. In rev-vdW-DF2, 7 differences between them of over 0.2 eV (0.61 on average) were 25% off, and 100% had the right sign. So rev-vdW-DF2 missed our pass mark (0.2 eV and 25%, with differences under 50% off and 85% right in sign). Trends between faces are barely tested. No measured case had a halogen, a precursor or a large ligand, or was on Mo or a compound.", "In all 26 whole reactions that were checked against tabulated enthalpies (of metal halides, carbonyls and RuO₄), all four methods put the way from the gaseous precursor to the film too far uphill, by a mean 1.6 to 1.9 eV a molecule (47% to 57% of the mean size). Their spread doesn't show this error, and how it's shared among the steps is unknown.", "That check is of clean faces. Among spectators only two values were checked, water's binding among O on Ru and CO's barrier to burning among O on Rh (with 0.44 of a layer, against the measured 0.5), and the mean absolute error was 0.18 eV (20% of the mean size) in rev-vdW-DF2, 0.33 (37%) in r²SCAN+rVV10, 0.18 (21%) in optB88-vdW and 0.27 (30%) in RPBE. These are too few for a pass.", "A lower arrangement may exist. A fragment that is no step's reactant has seldom had such a start.", "Of 161 random states and tops on covered faces, a search twice as long from another seed found one lower by over 0.1 eV for 29 (18%), by 1.12 eV at most, and only a higher one for 25. It found one for 1 of the 2 that had none.", "In 14 random cases with no spin in the narrower cells, VASP's r²SCAN+rVV10 gave the saddles' heights over their two ends within 0.008 eV of this program's on average (1.0% of their mean size), and 0.04 eV at worst."], "search": "The learned potential PET-MAD relaxed 56 starts, and then 48 changes to the lowest. The starts brought the free molecule down onto the layer or into a hole in it, or took its poses from the clean face, so a lower form may lie behind a barrier. Some were set aside, as it broke up (20 starts). Another learned potential relaxed the lowest again. DFT relaxed 5 of the proposed structures.", "reaction": "Zn(C2H5)2(g) → Zn(C2H5)2*", "its_energy_eV": {"covered": {"rev-vdW-DF2": -0.5, "r²SCAN+rVV10": -0.65, "optB88-vdW": -0.69, "RPBE": 0.32, "range": "1.01 eV, 187% of their mean size (0.19 eV without RPBE)", "signs": "differ, but only by RPBE's"}}, "entrance": "PET-MAD pressed the molecule through the layer onto the slab and lifted it off in several ways, and DFT relaxed only the highest point of the lowest one or two, with the height of its centre held and springs that keep its bonds from stretching far, which can raise it. A point whose layer then moved by over 0.8 Å is passed over, so the easiest way in may be lower. It lay 5.0 Å from the slab, and at -0.19 eV against the free molecule in rev-vdW-DF2. So no clear barrier over the gas was seen, but the potential may hide one further in. The layer moved by up to 0.3 Å in that relaxation, so a point further in may lie higher.", "in_rev-vdW-DF2": {"bonded": "no bond to the slab", "bonds_to_the_slab_Å": "none, and the nearest contact is 2.72 Å", "own_bonds_Å": {"Zn1–C2": 1.95, "C2–C5": 1.53, "Zn1–C9": 1.96, "C9–C12": 1.53}, "bader_charge_e": 0.06, "bader_charges_e": {"Zn1": 0.74, "C2": -0.28, "C5": 0.04, "C9": -0.29, "C12": 0.02}, "work_function_eV": {"the_layer_alone": 5.59, "with_it": 5.39}, "wavenumbers_cm-1": "27 35 42 53 61 83 94 109 125 198 226 253 278 461 555 582 616 898 909 935 941 979 993 1133 1167 1206 1214 1323 1366 1401 1402 1419 1428 1448 1456 2817 2871 2923 2928 2930 2957 2962 2973 2977 3000", "to_the_nearest_spectators_Å": ["Zn1–F(l) 3.04", "Zn1–F(l) 3.13"], "structure_Å": "Zn1 0.00 0.00 5.33; C2 1.01 -1.52 6.00; H3 1.10 -2.26 5.18; H4 0.41 -2.02 6.77; C5 2.41 -1.18 6.54; H6 2.94 -2.08 6.88; H7 2.35 -0.49 7.40; H8 3.04 -0.70 5.78; C9 -0.99 1.55 4.67; H10 -0.33 2.43 4.77; H11 -1.84 1.73 5.35; C12 -1.51 1.43 3.23; H13 -0.69 1.20 2.51; H14 -2.24 0.61 3.11; H15 -2.00 2.35 2.87; F(l) 2.01 0.52 3.10; F(l) -1.23 -1.88 3.16"}, "notes": ["On the clean face it relaxed to Zn(C2H5)* + C2H5*.", "Some of the clean face's values are from a cell of another width."], "doubts": ["Some of these results are doubtful; see the notes after them."], "notes_on_the_results": {"doubts": ["In rev-vdW-DF2 4 of 5 starts of Zn(C2H5)2* didn't stay as they were. The lowest of those became Zn(C2H5)* + C2H5*, 1.86 eV below the given state, which may be short-lived.", "On PET-MAD 20 of 56 starts of Zn(C2H5)2* broke up, so it may split where it reaches the slab, as most of those starts put it in a ready hole in the layer. Its state is only the lowest that stayed whole."]}, "run_times": ["a search for a fragment's layers with the learned potential PET-MAD (212 atoms): 6,185 s on 16 vCPUs (AMD EPYC).", "anneals by molecular dynamics, and relaxations with a learned potential, and not DFT (128 atoms): 89 s on one shared H100.", "relaxations with a learned potential, and not DFT, 2 runs (128 to 143 atoms): 2 s each on one shared H100.", "rev-vdW-DF2 relaxation of a slab in our DFT code, 9 runs (128 to 143 atoms): 179 to 3,428 s each on 16 vCPUs (AMD EPYC, Intel Xeon).", "a run of our DFT code that needed more memory, 4 runs (128 to 143 atoms): 307 to 1,778 s each on 16 vCPUs (AMD EPYC, Intel Xeon).", "rev-vdW-DF2 single point on a slab in our DFT code, with a search for lower electronic states, 4 runs (128 to 143 atoms): 447 to 1,804 s each on 32 vCPUs (AMD EPYC, Intel Xeon).", "a search for a fragment's poses with the learned potential PET-MAD (115 atoms): 1,882 s on 16 vCPUs (AMD EPYC).", "a search for a fragment's poses among spectators with the learned potential PET-MAD (143 atoms): 2,620 s on 16 vCPUs (Intel Xeon).", "r²SCAN+rVV10 single point on a slab in our DFT code, with a search for lower electronic states, 4 runs (128 to 143 atoms): 405 to 1,700 s each on 16 vCPUs (AMD EPYC, Intel Xeon).", "optB88-vdW single point on a slab in our DFT code, with a search for lower electronic states, 4 runs (128 to 143 atoms): 139 to 310 s each on 16 vCPUs (AMD EPYC, Intel Xeon).", "RPBE single point on a slab in our DFT code, with a search for lower electronic states, 4 runs (128 to 143 atoms): 232 to 312 s each on 16 vCPUs (Intel Xeon).", "rev-vdW-DF2 single point on a slab in our DFT code, with a search for lower electronic states, 2 runs (128 atoms): 81 to 91 s each on 16 vCPUs (AMD EPYC).", "rev-vdW-DF2 force constants of an adsorbate by finite differences in our DFT code, 3 runs (143 atoms): 1,279 to 2,867 s each on 16 vCPUs (AMD EPYC, Intel Xeon).", "rev-vdW-DF2 relaxation with a molecule's height held in our DFT code, with the learned potential PET-MAD choosing the steps, 2 runs (143 atoms): 204 to 278 s each on 16 vCPUs (AMD EPYC)."]}